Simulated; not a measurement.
{"formula": "Cs2Ca3Br8", "space_group": "C2/m", "property": "spin–orbit splittings at the band edges", "method": {"name": "r²SCAN with spin–orbit coupling", "program": "dft", "known_error": "In our tests on 11 semiconductors with no atom heavier than tellurium, r²SCAN's split-off energies were typically 5% under the measured ones (in Carrier and Wei, arXiv:cond-mat/0403409), while its gaps are usually too narrow, and its spin splittings have had only one test against measurement (Sakano et al., arXiv:1205.3005)."}, "notes": ["The bands, and so the gap, were made self-consistent with spin–orbit coupling, with no atom moved.", "The crystal has an inversion, which with time reversal keeps every level twofold, so no band's spins are split.", "The remaining notes are on the crystal's structure and ground state.", "The gap of a halide in r²SCAN+rVV10 is typically 25 to 35% too narrow, by our tests."], "values": {"r²SCAN_gap_without_the_coupling_eV": 5.18, "r²SCAN_gap_with_the_coupling_eV": 5.12, "valence_top_at": "Γ", "conduction_bottom_at": "Γ", "valence_spin_splitting_meV": 0, "valence_spin_splitting_coefficient_α_eV_Å": 0, "conduction_spin_splitting_meV": 0, "conduction_spin_splitting_coefficient_α_eV_Å": 0}, "structure": {"cell": {"a": 17.168, "b": 8.579, "c": 7.423, "beta": 107.55}, "sites": [["Cs", "4i", 0.2636, 0, 0.8295], ["Ca", "2a", 0, 0, 0], ["Ca", "4h", 0, 0.2588, 0.5], ["Br", "4i", 0.0957, 0, 0.3993], ["Br", "4i", 0.3913, 0, 0.5377], ["Br", "8j", 0.0964, 0.2321, 0.8904]], "relaxed_in": "r²SCAN+rVV10", "starting_structure": "a calculated one from the Alexandria database"}, "ground_state": {"method": "r²SCAN+rVV10", "program": "dft", "energy_above_hull_meV_per_atom": 43, "magnetic_order": "none"}, "notes_on_the_results": {"notes": ["Without the coupling, neither edge is a threefold level that lies clear of the other bands, so no split-off energy is given."]}, "run_times": {"this_property": ["r²SCAN single point, 2 runs (13 atoms): 7 s (24 k-points) and 12 s (80 k-points) on 4 vCPUs (AMD EPYC).", "r²SCAN single point with band energies, 2 runs (13 atoms, 24 k-points): 8 s (bands at 27 k-points) and 11 s (bands at 65 k-points) on 16 vCPUs (AMD EPYC).", "r²SCAN+SOC single point with band energies (13 atoms, 24 k-points, with a search for the band edges over many further k-points): 43 s on 16 vCPUs (Intel Xeon).", "Together these used 18 vCPU-minutes."]}}